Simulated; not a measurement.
{"formula": "WIr", "space_group": "Pmma", "property": "phonon spectrum", "method": {"name": "harmonic phonons by finite displacements in r²SCAN", "program": "The DFT code for the forces and phonopy 4.13 for the interpolation, with our own scripts for the force constants and sums", "known_error": "In our tests on crystals that r²SCAN makes metals without moments, the entropy at 298 K was typically 2% from the measured one and at worst 13% too low (13 crystals), the highest optical frequency at Γ, without any longitudinal shift, typically 4% and at worst 14% (14), and the zone's boundary wasn't tested."}, "notes": ["The force constants are from frozen waves at 12 distinct wavevectors, on a superlattice that is at least 8 Å across.", "The electrons are smeared by 0.15 eV, which weakens any anomaly that comes from the Fermi surface.", "On a superlattice under 10 Å across the displacements may be off by 5% or more, since it has few of the long waves on which they rest.", "The sums over the modes are given whether or not the crystal survives to each temperature, and leave out anharmonicity, thermal expansion and the electrons' part.", "The k-points can move a metal's low modes far: in our tests a denser mesh raised one by half in one metal, and made a large imaginary one real in another.", "An instability that the Fermi surface causes between the calculated wavevectors could be missed, as could a weak one to a uniform strain.", "The Debye temperature is that of a Debye spectrum with the same mean frequency, and can lie far from the usual one, which rests on the sound waves.", "The dispersion's lines are in the reciprocal axes of the conventional cell, and run from Γ up to the wave that doubles the primitive cell. A point with * is interpolated, which is least sure for the lowest branches, and can make a real mode imaginary. On a superlattice under 10 Å across, a low mode with * can be off by half or more, as one was in our test of HfVGe.", "Wavevectors q are in the reciprocal axes of the conventional cell.", "The values leave out spin–orbit coupling."], "structure": {"cell": {"a": 4.456, "b": 2.766, "c": 4.827}, "sites": [["W", "2e", 0.25, 0, 0.1724], ["Ir", "2f", 0.25, 0.5, 0.6768]], "relaxed_in": "r²SCAN", "starting_structure": "a measured one from the Crystallography Open Database"}, "values": {"has_imaginary_modes": false, "highest_frequency_cm-1": 212, "optical_frequencies_at_gamma_cm-1": [88, 105, 120, 147, 156, 162, 177, 179, 186], "frequencies_at_zone_boundary_cm-1": {"q = (0, 0, 1/2)": [73, 88, 89, 90, 134, 139, 143, 150, 150, 184, 186, 188], "q = (0, 1/2, 1/2)": [88, 124, 129, 132, 151, 151, 162, 165, 174, 174, 203, 212], "q = (1/2, 0, 0)": [89, 89, 101, 101, 126, 126, 132, 132, 172, 172, 199, 199], "q = (1/2, 1/2, 0)": [108, 108, 125, 125, 162, 162, 164, 164, 178, 178, 205, 205], "q = (1/2, 1/2, 1/2)": [110, 110, 122, 122, 138, 138, 152, 152, 175, 175, 209, 209], "q = (1/2, 0, 1/2)": [120, 120, 122, 122, 126, 126, 135, 135, 180, 180, 211, 211], "q = (0, 1/2, 0)": [132, 133, 133, 136, 154, 165, 168, 169, 169, 198, 203, 209]}, "dispersion_cm-1": {"(ζ, 0, 0)": {"ζ = 0": [0, 0, 0, 88, 105, 120, 147, 156, 162, 177, 179, 186], "ζ = 1/8*": [25, 26, 56, 96, 107, 119, 146, 152, 158, 175, 183, 190], "ζ = 1/4*": [51, 51, 105, 107, 109, 120, 140, 143, 150, 178, 189, 197], "ζ = 3/8*": [72, 77, 101, 119, 123, 125, 131, 138, 152, 181, 194, 201], "ζ = 1/2": [89, 89, 101, 101, 126, 126, 132, 132, 172, 172, 199, 199]}, "(0, ζ, 0)": {"ζ = 0": [0, 0, 0, 88, 105, 120, 147, 156, 162, 177, 179, 186], "ζ = 1/8*": [45, 46, 80, 102, 123, 139, 148, 158, 165, 175, 177, 188], "ζ = 1/4": [83, 86, 130, 141, 150, 151, 162, 163, 167, 176, 184, 188], "ζ = 3/8*": [111, 116, 144, 153, 153, 161, 163, 164, 177, 187, 195, 203], "ζ = 1/2": [132, 133, 133, 136, 154, 165, 168, 169, 169, 198, 203, 209]}, "(0, 0, ζ)": {"ζ = 0": [0, 0, 0, 88, 105, 120, 147, 156, 162, 177, 179, 186], "ζ = 1/8*": [25, 27, 47, 89, 106, 121, 146, 158, 160, 178, 180, 186], "ζ = 1/4*": [48, 52, 89, 90, 104, 124, 145, 156, 161, 181, 182, 187], "ζ = 3/8*": [66, 73, 91, 99, 123, 130, 142, 152, 158, 183, 185, 188], "ζ = 1/2": [73, 88, 89, 90, 134, 139, 143, 150, 150, 184, 186, 188]}}, "density_of_states": {"bin_width_cm-1": 20, "percent_of_modes": [0, 0, 1, 2, 4, 15, 20, 20, 18, 15, 6]}, "mean_frequency_cm-1": 149, "mean_frequency_by_element_cm-1": {"W": 146, "Ir": 151}, "debye_temperature_of_the_mean_frequency_K": 285, "widest_gap_cm-1": 0, "zero_point_energy_meV_per_atom": 27.6, "vibrational_free_energy_meV_per_atom": {"50 K": 27, "100 K": 24, "200 K": 4, "298 K": -26, "600 K": -164, "1000 K": -406}, "vibrational_entropy_J_per_K_mol_atoms": {"50 K": 2.6, "100 K": 11.1, "200 K": 25.2, "298 K": 34.5, "600 K": 51.6, "1000 K": 64.2}, "isochoric_heat_capacity_J_per_K_mol_atoms": {"50 K": 7.2, "100 K": 17.2, "200 K": 22.6, "298 K": 23.9, "600 K": 24.7, "1000 K": 24.8}, "isochoric_specific_heat_at_298_K_J_per_g_K": 0.127, "mean_on_site_force_constant_N_per_m": {"W": 243, "Ir": 272}, "rms_displacement_along_one_axis_at_298_K_Å": {"W": 0.049, "Ir": 0.047}, "rms_displacement_along_one_axis_at_0_K_Å": {"W": 0.026, "Ir": 0.025}, "rms_displacement_by_axis_at_298_K_Å": {"W": {"a": 0.051, "b": 0.048, "c": 0.046}, "Ir": {"a": 0.048, "b": 0.044, "c": 0.048}}}, "ground_state": {"method": "r²SCAN", "program": "dft", "energy_above_hull_meV_per_atom": 0, "magnetic_order": "none"}, "notes_on_the_results": {"notes": ["The zone's boundary is listed only where a wave doubles the cell. The softest mode there has 57% of its kinetic energy on W and 43% on Ir, and moves the atoms mostly along a. W moves furthest.", "The spectrum has no gap wider than 6 cm⁻¹."]}, "run_times": {"this_property": ["r²SCAN single point (4 atoms, 2,304 k-points): 23 s on 4 vCPUs (AMD EPYC).", "r²SCAN single point, 29 runs: from 11 s (4 atoms, 2,304 k-points) to 2.3 min (16 atoms, 576 k-points) on 16 vCPUs, summing to 21 min.", "phonopy, phonon spectrum and thermal properties from given force constants (4 atoms): 2 s on 4 vCPUs (AMD EPYC).", "phonopy, phonon density of states from given force constants (4 atoms): 1 s on 4 vCPUs (AMD EPYC).", "phonopy, phonon dispersion from given force constants (4 atoms): 2 s on 4 vCPUs (AMD EPYC).", "Together these used 5.5 vCPU-hours."]}}